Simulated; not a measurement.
{"series": "Core levels of the products of the adsorption of CF2 on H-ended Si", "what_changes": "the face", "about": "These values are gathered from the members' own records, and the series may have further members that aren't given here. A pair of members is compared in the methods that have both. The methods disagree on it if two put it in opposite orders, each by more than any stated margin, and it's otherwise too close to tell if one is within that margin. Signs are counted likewise. A percentage is null where the mean size is within the margin. Agreement between methods doesn't show that they're right.", "quantities": [{"quantity": "C 1s binding energy from the clean face's vacuum level, in eV", "methods_and_checks": ["Plane-wave PAW DFT in VASP 6.6.1, as the difference of total energies with and without a core hole, corrected on a surface for the hole's periodic images. Each functional takes the same structure, which r²SCAN+rVV10 in our DFT code relaxed, mostly from a learned potential's proposal. Each element's binding energies are tied to one measured line, so the functionals' agreement on their size shows little, and it's their changes between members that test them. The runs have a frozen core, and on our test molecules r²SCAN's 2p shifts of Al, Si, P and S were on average 6 to 7% larger than all-electron PySCF's, by up to 0.6 eV, and some metals' were off by as large a share or more. A small shift whose initial- and final-state parts nearly cancel can be off by a larger one. A member with unlike atoms of an element gives the sort that its note names. Unless the quantity names an element, that atom can be of another element from one member to the next, as the one that binds comes first. Outside metals each face has its own zero, its vacuum level, so a change of binding energy between faces includes that of their potentials, and spectra wouldn't show it as it stands. Members can differ in their site and coverage, and their own records have the known errors."], "members": [{"member": "Si(100)-(2×1), with one H on each dimer atom", "note": "1s of C in CHF2, bonded to H and 2 F, and to Si of the surface", "r²SCAN": 293.04, "HSE06": 293.16, "PBEsol": 292.95}, {"member": "Si(110), with one H on each top Si atom", "note": "1s of C in CHF2, bonded to H and 2 F, and to Si of the surface", "r²SCAN": 292.9, "HSE06": 293.01, "PBEsol": 292.83}, {"member": "Si(111), with one H on each top Si atom", "note": "1s of C in CHF2, bonded to H and 2 F, and to Si of the surface", "r²SCAN": 293.06, "HSE06": 293.17, "PBEsol": 292.97}], "agreement": {"margin": 0.1, "all methods": {"on_each_member's_sign": {"agree": 3, "disagree": 0}, "on_each_pair's_order": {"agree": 2, "disagree": 0, "too_close_to_tell": 1}}, "HSE06 against r²SCAN": {"on_each_member's_sign": {"agree": 3, "disagree": 0}, "on_each_pair's_order": {"agree": 2, "disagree": 0, "too_close_to_tell": 1}, "mean_difference": 0.113, "mean_absolute_difference_as_percent_of_the_mean_size": 0.0, "mean_absolute_difference_in_changes_between_members_as_percent_of_their_mean_size": 6.2}, "PBEsol against r²SCAN": {"on_each_member's_sign": {"agree": 3, "disagree": 0}, "on_each_pair's_order": {"agree": 2, "disagree": 0, "too_close_to_tell": 1}, "mean_difference": -0.0833, "mean_absolute_difference_as_percent_of_the_mean_size": 0.0, "mean_absolute_difference_in_changes_between_members_as_percent_of_their_mean_size": 12.5}}}, {"quantity": "shift from free CF2's C bonded to 2 F, in eV", "methods_and_checks": ["Plane-wave PAW DFT in VASP 6.6.1, as the difference of total energies with and without a core hole, corrected on a surface for the hole's periodic images. Each functional takes the same structure, which r²SCAN+rVV10 in our DFT code relaxed, mostly from a learned potential's proposal. Each element's binding energies are tied to one measured line, so the functionals' agreement on their size shows little, and it's their changes between members that test them. The runs have a frozen core, and on our test molecules r²SCAN's 2p shifts of Al, Si, P and S were on average 6 to 7% larger than all-electron PySCF's, by up to 0.6 eV, and some metals' were off by as large a share or more. A small shift whose initial- and final-state parts nearly cancel can be off by a larger one. A member with unlike atoms of an element gives the sort that its note names. Unless the quantity names an element, that atom can be of another element from one member to the next, as the one that binds comes first. Outside metals each face has its own zero, its vacuum level, so a change of binding energy between faces includes that of their potentials, and spectra wouldn't show it as it stands. Members can differ in their site and coverage, and their own records have the known errors."], "members": [{"member": "Si(100)-(2×1), with one H on each dimer atom", "note": "1s of C in CHF2, bonded to H and 2 F, and to Si of the surface; counted from free CF2's C bonded to 2 F", "r²SCAN": -5.15, "HSE06": -5.4, "PBEsol": -5.16}, {"member": "Si(110), with one H on each top Si atom", "note": "1s of C in CHF2, bonded to H and 2 F, and to Si of the surface; counted from free CF2's C bonded to 2 F", "r²SCAN": -5.29, "HSE06": -5.55, "PBEsol": -5.28}, {"member": "Si(111), with one H on each top Si atom", "note": "1s of C in CHF2, bonded to H and 2 F, and to Si of the surface; counted from free CF2's C bonded to 2 F", "r²SCAN": -5.14, "HSE06": -5.39, "PBEsol": -5.14}], "agreement": {"margin": 0.1, "all methods": {"on_each_member's_sign": {"agree": 3, "disagree": 0}, "on_each_pair's_order": {"agree": 2, "disagree": 0, "too_close_to_tell": 1}}, "HSE06 against r²SCAN": {"on_each_member's_sign": {"agree": 3, "disagree": 0}, "on_each_pair's_order": {"agree": 2, "disagree": 0, "too_close_to_tell": 1}, "mean_difference": -0.253, "mean_absolute_difference_as_percent_of_the_mean_size": 4.9, "mean_absolute_difference_in_changes_between_members_as_percent_of_their_mean_size": 6.7}, "PBEsol against r²SCAN": {"on_each_member's_sign": {"agree": 3, "disagree": 0}, "on_each_pair's_order": {"agree": 2, "disagree": 0, "too_close_to_tell": 1}, "mean_difference": 0.0, "mean_absolute_difference_as_percent_of_the_mean_size": 0.1, "mean_absolute_difference_in_changes_between_members_as_percent_of_their_mean_size": 13.3}}}, {"quantity": "F 1s binding energy from the clean face's vacuum level, in eV", "methods_and_checks": ["Plane-wave PAW DFT in VASP 6.6.1, as the difference of total energies with and without a core hole, corrected on a surface for the hole's periodic images. Each functional takes the same structure, which r²SCAN+rVV10 in our DFT code relaxed, mostly from a learned potential's proposal. Each element's binding energies are tied to one measured line, so the functionals' agreement on their size shows little, and it's their changes between members that test them. The runs have a frozen core, and on our test molecules r²SCAN's 2p shifts of Al, Si, P and S were on average 6 to 7% larger than all-electron PySCF's, by up to 0.6 eV, and some metals' were off by as large a share or more. A small shift whose initial- and final-state parts nearly cancel can be off by a larger one. A member with unlike atoms of an element gives the sort that its note names. Unless the quantity names an element, that atom can be of another element from one member to the next, as the one that binds comes first. Outside metals each face has its own zero, its vacuum level, so a change of binding energy between faces includes that of their potentials, and spectra wouldn't show it as it stands. Members can differ in their site and coverage, and their own records have the known errors."], "members": [{"member": "Si(100)-(2×1), with one H on each dimer atom", "note": "1s of F in CHF2, bonded to C", "r²SCAN": 691.27, "HSE06": 691.23, "PBEsol": 691.26}, {"member": "Si(110), with one H on each top Si atom", "note": "1s of F in CHF2, bonded to C", "r²SCAN": 691.15, "HSE06": 691.1, "PBEsol": 691.16}, {"member": "Si(111), with one H on each top Si atom", "note": "1s of F in CHF2, bonded to C", "r²SCAN": 691.25, "HSE06": 691.21, "PBEsol": 691.25}], "agreement": {"margin": 0.1, "all methods": {"on_each_member's_sign": {"agree": 3, "disagree": 0}, "on_each_pair's_order": {"agree": 0, "disagree": 0, "too_close_to_tell": 3}}, "HSE06 against r²SCAN": {"on_each_member's_sign": {"agree": 3, "disagree": 0}, "on_each_pair's_order": {"agree": 1, "disagree": 0, "too_close_to_tell": 2}, "mean_difference": -0.0433, "mean_absolute_difference_as_percent_of_the_mean_size": 0.0, "mean_absolute_difference_in_changes_between_members_as_percent_of_their_mean_size": null}, "PBEsol against r²SCAN": {"on_each_member's_sign": {"agree": 3, "disagree": 0}, "on_each_pair's_order": {"agree": 0, "disagree": 0, "too_close_to_tell": 3}, "mean_difference": 0.0, "mean_absolute_difference_as_percent_of_the_mean_size": 0.0, "mean_absolute_difference_in_changes_between_members_as_percent_of_their_mean_size": null}}}, {"quantity": "shift from free CF2's F bonded to C, in eV", "methods_and_checks": ["Plane-wave PAW DFT in VASP 6.6.1, as the difference of total energies with and without a core hole, corrected on a surface for the hole's periodic images. Each functional takes the same structure, which r²SCAN+rVV10 in our DFT code relaxed, mostly from a learned potential's proposal. Each element's binding energies are tied to one measured line, so the functionals' agreement on their size shows little, and it's their changes between members that test them. The runs have a frozen core, and on our test molecules r²SCAN's 2p shifts of Al, Si, P and S were on average 6 to 7% larger than all-electron PySCF's, by up to 0.6 eV, and some metals' were off by as large a share or more. A small shift whose initial- and final-state parts nearly cancel can be off by a larger one. A member with unlike atoms of an element gives the sort that its note names. Unless the quantity names an element, that atom can be of another element from one member to the next, as the one that binds comes first. Outside metals each face has its own zero, its vacuum level, so a change of binding energy between faces includes that of their potentials, and spectra wouldn't show it as it stands. Members can differ in their site and coverage, and their own records have the known errors."], "members": [{"member": "Si(100)-(2×1), with one H on each dimer atom", "note": "1s of F in CHF2, bonded to C; counted from free CF2's F bonded to C", "r²SCAN": -4.22, "HSE06": -4.23, "PBEsol": -4.27}, {"member": "Si(110), with one H on each top Si atom", "note": "1s of F in CHF2, bonded to C; counted from free CF2's F bonded to C", "r²SCAN": -4.34, "HSE06": -4.36, "PBEsol": -4.36}, {"member": "Si(111), with one H on each top Si atom", "note": "1s of F in CHF2, bonded to C; counted from free CF2's F bonded to C", "r²SCAN": -4.24, "HSE06": -4.26, "PBEsol": -4.28}], "agreement": {"margin": 0.1, "all methods": {"on_each_member's_sign": {"agree": 3, "disagree": 0}, "on_each_pair's_order": {"agree": 0, "disagree": 0, "too_close_to_tell": 3}}, "HSE06 against r²SCAN": {"on_each_member's_sign": {"agree": 3, "disagree": 0}, "on_each_pair's_order": {"agree": 1, "disagree": 0, "too_close_to_tell": 2}, "mean_difference": -0.0167, "mean_absolute_difference_as_percent_of_the_mean_size": 0.4, "mean_absolute_difference_in_changes_between_members_as_percent_of_their_mean_size": null}, "PBEsol against r²SCAN": {"on_each_member's_sign": {"agree": 3, "disagree": 0}, "on_each_pair's_order": {"agree": 0, "disagree": 0, "too_close_to_tell": 3}, "mean_difference": -0.0367, "mean_absolute_difference_as_percent_of_the_mean_size": 0.9, "mean_absolute_difference_in_changes_between_members_as_percent_of_their_mean_size": null}}}, {"quantity": "shift from the substrate's own line, of a surface atom that the species has changed, in eV", "methods_and_checks": ["Plane-wave PAW DFT in VASP 6.6.1, as the difference of total energies with and without a core hole, corrected on a surface for the hole's periodic images. Each functional takes the same structure, which r²SCAN+rVV10 in our DFT code relaxed, mostly from a learned potential's proposal. Each element's binding energies are tied to one measured line, so the functionals' agreement on their size shows little, and it's their changes between members that test them. The runs have a frozen core, and on our test molecules r²SCAN's 2p shifts of Al, Si, P and S were on average 6 to 7% larger than all-electron PySCF's, by up to 0.6 eV, and some metals' were off by as large a share or more. A small shift whose initial- and final-state parts nearly cancel can be off by a larger one. A member with unlike atoms of an element gives the sort that its note names. Unless the quantity names an element, that atom can be of another element from one member to the next, as the one that binds comes first. Outside metals each face has its own zero, its vacuum level, so a change of binding energy between faces includes that of their potentials, and spectra wouldn't show it as it stands. Members can differ in their site and coverage, and their own records have the known errors."], "members": [{"member": "Si(100)-(2×1), with one H on each dimer atom", "note": "2p3/2 of surface Si bonded to 3 Si, and to C of the species", "r²SCAN": 0.35, "HSE06": 0.36, "PBEsol": 0.3}, {"member": "Si(110), with one H on each top Si atom", "note": "2p3/2 of surface Si bonded to 3 Si, and to C of the species", "r²SCAN": 0.29, "HSE06": 0.3, "PBEsol": 0.25}, {"member": "Si(111), with one H on each top Si atom", "note": "2p3/2 of surface Si bonded to 3 Si, and to C of the species", "r²SCAN": 0.25, "HSE06": 0.27, "PBEsol": 0.21}], "agreement": {"margin": 0.1, "all methods": {"on_each_member's_sign": {"agree": 3, "disagree": 0}, "on_each_pair's_order": {"agree": 0, "disagree": 0, "too_close_to_tell": 3}}, "HSE06 against r²SCAN": {"on_each_member's_sign": {"agree": 3, "disagree": 0}, "on_each_pair's_order": {"agree": 0, "disagree": 0, "too_close_to_tell": 3}, "mean_difference": 0.0133, "mean_absolute_difference_as_percent_of_the_mean_size": 4.5, "mean_absolute_difference_in_changes_between_members_as_percent_of_their_mean_size": null}, "PBEsol against r²SCAN": {"on_each_member's_sign": {"agree": 3, "disagree": 0}, "on_each_pair's_order": {"agree": 0, "disagree": 0, "too_close_to_tell": 3}, "mean_difference": -0.0433, "mean_absolute_difference_as_percent_of_the_mean_size": 14.6, "mean_absolute_difference_in_changes_between_members_as_percent_of_their_mean_size": null}}}]}